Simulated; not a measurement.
{"formula": "ScZrCoRu", "space_group": "P4mm", "property": "optical response and colour of a metal", "method": {"name": "r²SCAN", "program": "dft", "known_error": "In our tests on 21 metals, its reflectance near 633 nm missed the measured one by 4 percentage points in the median, but by 19 to 28 in copper, TiN and AuAl₂, and in an earlier test by 38 in VN."}, "notes": ["The spectrum is that of independent particles, without local fields or spin–orbit coupling. The free electrons' damping isn't calculated, but taken as 0.1 eV. The transitions between bands are smeared by 0.1 eV, and their lifetimes, which would smooth peaks and dips, are left out.", "A reflectance is a flat surface's at normal incidence, and the colour is that of its mirror reflection in daylight. They and ε are means over polarisations. The film is free-standing and has that mean ε, and the sunlight is AM1.5G. The sphere is far smaller than the wavelength, and a value for a range is a mean over photon energy. The dip is the lowest clear local minimum from 390 to 750 nm, and its place is only rough.", "These are the figures of the magnetic order that is given, and can change much with that order. The plasma energy and colour can be far off if the moments are false.", "The lowest plasmon is taken as the first energy at which ε₁ rises through zero with an ε₂ under 2, or under 5 if that zero is sharp. The strongest peak of energy loss can lie far higher. Over 8 eV ε₁ often grazes zero, so the plasmon can be many eV wide, and another zero could have counted. Its energy hasn't been tested against measurement.", "The remaining notes are on the crystal's structure and ground state.", "r²SCAN puts the magnetic metals Cr, Fe and Co too low in energy beside many of their compounds, so one that has been made can seem unstable, most of all where that element is among its competing phases.", "r²SCAN can give a metal moments that are too large, or that the real one lacks, and can choose the wrong order."], "structure": {"cell": {"a": 3.21, "c": 6.405}, "sites": [["Sc", "1a", 0, 0, 0], ["Zr", "1a", 0, 0, 0.497], ["Co", "1b", 0.5, 0.5, 0.2531], ["Ru", "1b", 0.5, 0.5, 0.7443]], "relaxed_in": "r²SCAN", "starting_structure": "a calculated one from the Alexandria database"}, "values": {"unscreened_plasma_energy_of_free_electrons_eV": 4.18, "polarisation_of_plasmon_and_onset": "none, as they are those of the mean ε", "lowest_plasmon_eV": 12.7, "interband_onset_eV": null, "reflectance_percent": {"450 nm": 52, "550 nm": 48, "633 nm": 47, "650 nm": 47}, "permittivity_at_633_nm": {"ε1": 8.6, "ε2": 18}, "dip_in_reflectance": {"wavelength_nm": 640, "reflectance_percent": 47}, "interband_ε2": {"0.5 eV": 22, "0.75 eV": 26, "1 eV": 24, "1.25 eV": 25, "1.5 eV": 24, "2 eV": 18, "3 eV": 18, "5 eV": 14}, "colour_CIELAB": {"L*": 75, "a*": 0, "b*": -3, "C*": 3}, "sunlight_absorbed_by_an_opaque_piece_percent": 47, "daylight_through_a_10_nm_film_percent": 22, "width_of_hyperbolic_range_eV": 0.0, "absorption_of_a_small_sphere_in_water_um2_per_um3": {"400 to 700 nm": 11, "700 to 1350 nm": 5.1}, "mean_interband_ε2_from_800_to_2500_nm": 24}, "ground_state": {"method": "r²SCAN", "program": "dft", "energy_above_hull_meV_per_atom": 13, "magnetic_order": "ferromagnetic"}, "notes_on_the_results": {"notes": ["The free electrons' plasma energy is 4.18 eV (4.1 across c and 4.3 along c). The mean ε₁ first rises through zero at 0.72 eV, but with an ε₂ of 30 that is too damped to count as a plasmon. The lowest zero that is sharp, or has little loss, is the plasmon at 12.70 eV.", "Up to 8 eV, the mean ε₂ of the transitions between bands has local peaks of 27 at 0.8 eV and 23 at 2.6 eV. It is already over 1 at 0.3 eV, the lowest energy that is looked at, so no onset is given. A clear window, in which it stays under 1 just above the plasmon, is looked for only where the plasmon lies under 5 eV.", "The absorption of a small sphere of it in water has no strong, clear peak between 0.5 and 5 eV, but rises to 39 μm² per μm³ by 5 eV. The sphere's plasmon needs ε₁ near −3.5 and a small ε₂.", "From 0.66 eV to 1.09 eV, ε₁ is negative for one polarisation and positive for another, and that is the widest of several such stretches. But to count as hyperbolic it has to be larger in size than ε₂ in both, and no such range is 0.05 eV wide. Within that stretch it comes nearest at 0.75 eV, where ε is 5.7 + 27i across c and −7.8 + 36i along c."]}, "run_times": {"this_property": ["r²SCAN single point with independent-particle optics (4 atoms, 3,600 k-points, 1,800-point k-mesh for the optics, 70 bands, k·p interpolation between the k-points, spin-polarised): 89 s on 4 vCPUs (AMD EPYC)."]}}